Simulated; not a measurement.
{"formula": "Mg2Pd4Ga3", "space_group": "C2/m", "property": "surface energy and work function", "of": {"face": "(1 1 3)", "termination": "Mg2Pd4Ga3, with Mg2Pd4Ga3 at 2.14 Å beneath it as cut"}, "method": {"name": "r²SCAN on a slab", "program": "dft", "known_error": "In our r²SCAN tests, work functions were 0.2 eV too low on average and up to 0.7 (37 faces of 16 crystals), and five elements' mean surface energies within 21% of measurement; compounds' are untested."}, "notes": ["The surface stress is rough: in our test on one face of a metal, it went from 0.8 to 1.9 N/m with the mesh and the thickness.", "The slab is bare and stoichiometric. A learned potential (PET-OMat) chose its cut and starting positions, from which r²SCAN relaxed it. A reconstruction may have been missed, and no other thickness was tried."], "structure": {"cell": {"a": 7.607, "b": 4.486, "c": 8.358, "beta": 100.18}, "sites": [["Mg", "4i", 0.3685, 0, 0.225], ["Pd", "4i", 0.0494, 0, 0.3242], ["Pd", "4i", 0.3162, 0, 0.8985], ["Ga", "2a", 0, 0, 0], ["Ga", "4i", 0.2646, 0, 0.5914]], "relaxed_in": "r²SCAN", "starting_structure": "a calculated one from the Alexandria database", "slab": {"atoms": 45, "thickness_A": 10.7, "surface_cell": {"a": 4.42, "b": 14.88, "gamma": 85.6}}}, "values": {"surface_energy_J_per_m2": 1.13, "work_function_eV": 4.38, "tensile_surface_stress_averaged_over_directions_N_per_m": 2.0, "outer_atoms_move_out_from_slab_middle_A": {"Mg": {"least": 0.14, "greatest": 0.24}, "Ga": {"least": -0.04, "greatest": 0.12}, "Pd": -0.17}}, "ground_state": {"method": "r²SCAN", "program": "dft", "energy_above_hull_meV_per_atom": 13, "magnetic_order": "none"}, "notes_on_the_results": {"notes": ["The cut breaks 15.3 Mg–Ga (2.94 to 3.30 Å), 15.3 Pd–Ga (2.52 to 2.70 Å), 9.2 Mg–Pd (2.68 to 2.75 Å), 7.6 Pd–Pd (3.00 to 3.16 Å) and 1.5 Ga–Ga (2.70 Å) bonds per nm², for the two new faces together."]}, "run_times": {"this_property": ["The learned potential PET-OMat, first guess at the structure, which DFT may not use (9 atoms): 7 s on 4 vCPUs (AMD EPYC).", "The learned potential PET-OMat, screening and relaxations of candidate slabs, 3 runs (at most 112 atoms): from 38 s (1 face) to 7.0 min (18 faces) on 16 vCPUs (AMD EPYC), summing to 8.6 min.", "r²SCAN relaxation in a fixed cell, 3 runs (45 atoms, cell with vacuum, 5 steps): from 75 s to 2.1 min (both of those: 27 k-points) on 16 vCPUs, summing to 4.7 min.", "r²SCAN single point, 6 runs: from 26 s (9 atoms, 1,624 k-points) to 2.4 min (9 atoms, 1,612 k-points) on 16 vCPUs, summing to 8.6 min.", "Together these used 5.8 vCPU-hours.", "These runs were for 3 cuts of its faces together."]}}